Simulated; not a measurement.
{"formula": "SbP3Se9", "space_group": "Cc", "property": "relaxed structure and formation energy", "method": {"name": "r²SCAN+rVV10", "program": "dft"}, "notes": ["A learned potential took the relaxation's first steps, and DFT finished it. No distortion of lower symmetry was looked for, except any that an order of spins or orbitals brings, so the crystal may be unstable against one.", "The values with spin–orbit coupling rest on a further run, with no atom moved. All the others leave it out.", "The hull is built from a list of measured and predicted phases of these elements, in the same method. Most of those were relaxed by a learned potential and then loosely by DFT, which in a few left the potential's cell as it was.", "A label such as P1 counts that element's sites, in the structure's order.", "Our list of phases has no other structure of this formula, so none was compared.", "The gap in r²SCAN+rVV10 is typically 20 to 30% too narrow, by our tests."], "caution": "Some of these results are doubtful; see the notes after them.", "values": {"formation_energy_eV_per_atom": -0.014, "energy_above_hull_meV_per_atom": 104, "cohesive_energy_eV_per_atom": 2.92, "band_gap_eV": 1.35, "gap_is_direct": false, "least_direct_gap_eV": 1.42, "density_g_per_cm3": 3.95, "volume_Å3_per_atom": 29.95, "magnetic_order": "none", "formation_energy_with_spin_orbit_eV_per_atom": -0.013, "band_gap_with_spin_orbit_eV": 1.29, "least_direct_gap_with_spin_orbit_eV": 1.38, "dimensions_of_bonding": 3, "is_polar": true, "nearest_neighbours_Å": {"P–Se": 2.12, "Se–Se": 2.38, "Sb–Se": 2.65}, "neighbours": {"Sb": "4 Se (3 at 2.65 to 2.71 and 1 at 3.28 Å) [distorted SbSe₃ trigonal pyramid; 2 more Se at 3.50 to 3.54 Å]", "P1 and P3": "4 Se at 2.12 to 2.28 Å", "P2": "3 Se (1 at 2.25, 1 at 2.28 and 1 at 2.30 Å)", "Se1": "1 P at 2.12 Å", "Se2, Se4 and Se5": "2 P at 2.26 to 2.30 Å (93 to 111° apart)", "Se3 and Se8": "1 P at 2.23 to 2.25 Å and 1 Sb at 2.67 to 2.71 Å (P–Se–Sb 92 to 120°)", "Se6": "1 P at 2.12 Å and 1 Sb at 3.28 Å (P–Se–Sb 99°)", "Se7": "1 P at 2.26 Å and 1 Se at 2.38 Å (P–Se–Se 92°)", "Se9": "1 Se at 2.38 Å and 1 Sb at 2.65 Å (Se–Se–Sb 102°)"}, "shortest_distances_of_other_pairs_Å": {"Sb–P": 3.59}, "lowest_mixture_of_other_formulas": [{"formula": "Sb4(P2Se6)3", "space_group": "P2_1/c", "share_of_atoms": 0.538, "formation_energy_eV_per_atom": -0.18, "structure_is_from": "the Materials Project"}, {"formula": "P2Se7", "space_group": "P-1", "share_of_atoms": 0.389, "formation_energy_eV_per_atom": -0.041, "structure_is_by_analogy": true}, {"formula": "P2Se3", "space_group": "P2_1/c", "share_of_atoms": 0.072, "formation_energy_eV_per_atom": -0.069, "structure_is_by_analogy": true}], "energy_above_that_mixture_meV_per_atom": 104}, "structure": {"cell": {"a": 18.983, "b": 8.988, "c": 11.901, "beta": 129.93}, "sites": [["Sb", "4a", 0, 0.1498, 0], ["P", "4a", 0.0833, 0.3994, 0.8006], ["P", "4a", 0.1617, 0.1481, 0.6993], ["P", "4a", 0.2743, 0.4131, 0.6509], ["Se", "4a", 0.021, 0.4669, 0.5846], ["Se", "4a", 0.1427, 0.3789, 0.4193], ["Se", "4a", 0.1785, 0.0992, 0.2347], ["Se", "4a", 0.1992, 0.229, 0.9154], ["Se", "4a", 0.293, 0.1742, 0.7303], ["Se", "4a", 0.2776, 0.4057, 0.268], ["Se", "4a", 0.3875, 0.4281, 0.6378], ["Se", "4a", 0.4665, 0.1794, 0.2868], ["Se", "4a", 0.5021, 0.3921, 0.8946]], "relaxed_in": "r²SCAN+rVV10", "before_relaxation": {"source": "a calculated one from the Alexandria database", "space_group": "Cc", "cell": {"a": 19.918, "b": 9.076, "c": 12.421, "beta": 128.24}, "sites": [["Sb", "4a", 0, 0.1364, 0], ["P", "4a", 0.0873, 0.3842, 0.8145], ["P", "4a", 0.1517, 0.1497, 0.6802], ["P", "4a", 0.2745, 0.4254, 0.6624], ["Se", "4a", 0.0285, 0.4673, 0.614], ["Se", "4a", 0.1546, 0.4024, 0.4371], ["Se", "4a", 0.1704, 0.1004, 0.1957], ["Se", "4a", 0.1794, 0.1889, 0.8892], ["Se", "4a", 0.2783, 0.179, 0.7127], ["Se", "4a", 0.2864, 0.4089, 0.2948], ["Se", "4a", 0.3845, 0.4306, 0.6503], ["Se", "4a", 0.4767, 0.1748, 0.3157], ["Se", "4a", 0.4932, 0.3807, 0.8873]]}}, "notes_on_the_results": {"notes": ["The crystal's relaxation moved far from the starting structure.", "Through its 4 Se, Sb shares corners with 3 P. Through their 4 Se, P1 and P3 each share corners with 1 Sb and 2 P (P–Se–P 93 to 111°). Through its 3 Se, P2 shares corners with 1 Sb and 2 P (P–Se–P 93 to 100°).", "The formation energy is relative to rhombohedral Sb, black P (measured enthalpies usually start from red P or else from white P, which lies higher) and trigonal Se.", "No moments survive from a start with parallel spins.", "The band gap is indirect, from a point near k = (0.72, 0.38, −0.23) to a point near k = (1.05, 0, −0.33). At their nearest, the two edges' k-points lie 0.29 Å⁻¹ apart. The least direct gap lies at a point near k = (0.86, 0, −0.3). Here k is in the reciprocal axes of the conventional cell."], "on_the_method": {"known_error": "On compounds with a large volume per atom in our tests, it missed measured formation enthalpies by 0.06 eV per atom and volumes by 1.7% on average. Its competing phases and elements may have used any of our builds. Put on one zero, their energies agreed within 0.13 meV per atom in nine of ten, but about one magnetic run in fifty ended in another state."}}, "run_times": {"relaxation_and_ground_state": ["The learned potential PET-MAD, first guess at the structure, which DFT may not use (26 atoms): 15 s on 4 vCPUs (AMD EPYC).", "r²SCAN+rVV10 single point, 3 runs (26 atoms): from 16 s (16 k-points) to 39 s (60 k-points) on 16 vCPUs (Intel Xeon), summing to 85 s.", "r²SCAN+rVV10 relaxation (26 atoms, 16 k-points, 15 steps): 34 s on 16 vCPUs (AMD EPYC).", "r²SCAN+rVV10 single point with band energies, 3 runs (26 atoms, 16 k-points): from 43 s (bands at 41 k-points) to 58 s (bands at 60 k-points) on 16 vCPUs, summing to 2.6 min.", "r²SCAN+rVV10+SOC single point with band energies (26 atoms, 16 k-points, bands at 14 k-points): 2.2 min on 16 vCPUs (Intel Xeon).", "Together these used 1.8 vCPU-hours."]}}